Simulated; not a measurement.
{"series": "Crystals in Fm-3m with 1 Ir, 1 Li and 2 X in the primitive cell: Hall coefficients", "what_changes": "the element X, and at times its site or the structure's type", "about": "These values are gathered from the members' own records, and the series may have further members that aren't given here. A pair of members is compared in the methods that have both. The methods disagree on it if two put it in opposite orders, each by more than any stated margin, and it's otherwise too close to tell if one is within that margin. Signs are counted likewise. A percentage is null where the mean size is within the margin. Agreement between methods doesn't show that they're right.", "quantities": [{"quantity": "the mean weak-field Hall coefficient at 295 K, for equal mean free paths, in 1e-10 m³/C", "methods_and_checks": ["Plane-wave PAW DFT, on perfect crystals at zero pressure, some of which may really be disordered, or stable only at another pressure or temperature. The main method is r²SCAN. Every method takes the main one's 0 K lattice. The transport is semiclassical, and the scattering isn't calculated: all states are assumed to have equal paths. The mean is a third of the Hall tensor's trace, and is negative for electrons. Our Hall coefficients missed their lab check, which was fixed beforehand for equal paths. In 15 nonmagnetic compounds at room temperature, two of them silicides and none an aluminide, the main method's differed from the measured ones by a median 59%, with one sign wrong, and 5 of 14 elements' signs were wrong too. For equal times the compounds' differed by 57%, with no sign wrong. With the phonons' own scattering they differed by 39%, with no sign wrong, in the 14 that gave a value. Most of the measurements are of films or were read off figures, and three doubtful ones were left out. Other studies of three of our worst misses, which we looked for only afterwards, differ from those used by up to tenfold and lie nearer to ours, so these figures may overstate our errors up to twofold."], "members": [{"member": "LiIrAl2 (Fm-3m)", "note": "In HSE06 the program warned of a possible lower state, with a gap or unpaired spins, though true metals can get that warning too. None was searched for.", "r²SCAN": 0.447, "PBEsol": 0.429, "LAK": 0.432, "HSE06": 0.482, "r²SCAN with spin–orbit coupling": 0.459}, {"member": "LiIrGa2 (Fm-3m)", "note": "In HSE06 the program warned of a possible lower state, with a gap or unpaired spins, though true metals can get that warning too. None was searched for.", "r²SCAN": 0.4, "PBEsol": 0.279, "LAK": 0.562, "HSE06": 0.578, "r²SCAN with spin–orbit coupling": 0.436}, {"member": "LiIrIn2 (Fm-3m)", "note": "In HSE06 the program warned of a possible lower state, with a gap or unpaired spins, though true metals can get that warning too. None was searched for.", "r²SCAN": 0.713, "PBEsol": 0.699, "LAK": 0.707, "HSE06": 0.743, "r²SCAN with spin–orbit coupling": 0.758}], "agreement": {"margin": 0.05, "all methods": {"on_each_member's_sign": {"agree": 3, "disagree": 0}, "on_each_pair's_order": {"agree": 2, "disagree": 1}}, "PBEsol against r²SCAN": {"on_each_member's_sign": {"agree": 3, "disagree": 0}, "on_each_pair's_order": {"agree": 2, "disagree": 0, "too_close_to_tell": 1}, "mean_difference": -0.051, "mean_absolute_difference_as_percent_of_the_mean_size": 9.8, "mean_absolute_difference_in_changes_between_members_as_percent_of_their_mean_size": 34.2}, "LAK against r²SCAN": {"on_each_member's_sign": {"agree": 3, "disagree": 0}, "on_each_pair's_order": {"agree": 2, "disagree": 0, "too_close_to_tell": 1}, "mean_difference": 0.047, "mean_absolute_difference_as_percent_of_the_mean_size": 11.7, "mean_absolute_difference_in_changes_between_members_as_percent_of_their_mean_size": 56.5}, "HSE06 against r²SCAN": {"on_each_member's_sign": {"agree": 3, "disagree": 0}, "on_each_pair's_order": {"agree": 2, "disagree": 0, "too_close_to_tell": 1}, "mean_difference": 0.081, "mean_absolute_difference_as_percent_of_the_mean_size": 15.6, "mean_absolute_difference_in_changes_between_members_as_percent_of_their_mean_size": 47.3}, "r²SCAN with spin–orbit coupling against r²SCAN": {"on_each_member's_sign": {"agree": 3, "disagree": 0}, "on_each_pair's_order": {"agree": 2, "disagree": 0, "too_close_to_tell": 1}, "mean_difference": 0.031, "mean_absolute_difference_as_percent_of_the_mean_size": 6.0, "mean_absolute_difference_in_changes_between_members_as_percent_of_their_mean_size": 10.5}}}, {"quantity": "the mean weak-field Hall coefficient at 295 K, for equal relaxation times, in 1e-10 m³/C", "methods_and_checks": ["Plane-wave PAW DFT, on perfect crystals at zero pressure, some of which may really be disordered, or stable only at another pressure or temperature. The main method is r²SCAN. Every method takes the main one's 0 K lattice. The transport is semiclassical, and the scattering isn't calculated: all states are assumed to have equal times. The mean is a third of the Hall tensor's trace, and is negative for electrons. Our Hall coefficients missed their lab check, which was fixed beforehand for equal paths. In 15 nonmagnetic compounds at room temperature, two of them silicides and none an aluminide, the main method's differed from the measured ones by a median 59%, with one sign wrong, and 5 of 14 elements' signs were wrong too. For equal times the compounds' differed by 57%, with no sign wrong. With the phonons' own scattering they differed by 39%, with no sign wrong, in the 14 that gave a value. Most of the measurements are of films or were read off figures, and three doubtful ones were left out. Other studies of three of our worst misses, which we looked for only afterwards, differ from those used by up to tenfold and lie nearer to ours, so these figures may overstate our errors up to twofold."], "members": [{"member": "LiIrAl2 (Fm-3m)", "note": "In HSE06 the program warned of a possible lower state, with a gap or unpaired spins, though true metals can get that warning too. None was searched for.", "r²SCAN": 0.772, "PBEsol": 0.731, "LAK": 0.742, "HSE06": 0.703, "r²SCAN with spin–orbit coupling": 0.716}, {"member": "LiIrGa2 (Fm-3m)", "note": "In HSE06 the program warned of a possible lower state, with a gap or unpaired spins, though true metals can get that warning too. None was searched for.", "r²SCAN": 1.06, "PBEsol": 0.949, "LAK": 1.11, "HSE06": 1.05, "r²SCAN with spin–orbit coupling": 1.07}, {"member": "LiIrIn2 (Fm-3m)", "note": "In HSE06 the program warned of a possible lower state, with a gap or unpaired spins, though true metals can get that warning too. None was searched for.", "r²SCAN": 1.36, "PBEsol": 1.36, "LAK": 1.31, "HSE06": 1.29, "r²SCAN with spin–orbit coupling": 1.41}], "agreement": {"margin": 0.05, "all methods": {"on_each_member's_sign": {"agree": 3, "disagree": 0}, "on_each_pair's_order": {"agree": 3, "disagree": 0}}, "PBEsol against r²SCAN": {"on_each_member's_sign": {"agree": 3, "disagree": 0}, "on_each_pair's_order": {"agree": 3, "disagree": 0}, "mean_difference": -0.0507, "mean_absolute_difference_as_percent_of_the_mean_size": 4.8, "mean_absolute_difference_in_changes_between_members_as_percent_of_their_mean_size": 18.9}, "LAK against r²SCAN": {"on_each_member's_sign": {"agree": 3, "disagree": 0}, "on_each_pair's_order": {"agree": 3, "disagree": 0}, "mean_difference": -0.01, "mean_absolute_difference_as_percent_of_the_mean_size": 4.1, "mean_absolute_difference_in_changes_between_members_as_percent_of_their_mean_size": 17.0}, "HSE06 against r²SCAN": {"on_each_member's_sign": {"agree": 3, "disagree": 0}, "on_each_pair's_order": {"agree": 3, "disagree": 0}, "mean_difference": -0.0497, "mean_absolute_difference_as_percent_of_the_mean_size": 4.7, "mean_absolute_difference_in_changes_between_members_as_percent_of_their_mean_size": 10.2}, "r²SCAN with spin–orbit coupling against r²SCAN": {"on_each_member's_sign": {"agree": 3, "disagree": 0}, "on_each_pair's_order": {"agree": 3, "disagree": 0}, "mean_difference": 0.00133, "mean_absolute_difference_as_percent_of_the_mean_size": 3.6, "mean_absolute_difference_in_changes_between_members_as_percent_of_their_mean_size": 18.0}}}, {"quantity": "the mean weak-field Hall coefficient at 295 K, for the phonons' own scattering, in 1e-10 m³/C", "methods_and_checks": ["Plane-wave PAW DFT, on perfect crystals at zero pressure, some of which may really be disordered, or stable only at another pressure or temperature. The main method is r²SCAN. The linearised Boltzmann equation was solved at 295 K, at each functional's own 0 K lattice and without spin–orbit coupling, with harmonic phonons and their couplings from density-functional perturbation theory. It leaves out thermal expansion, anharmonicity, defects and all other scattering. The mean is a third of the Hall tensor's trace, and is negative for electrons. Our Hall coefficients missed their lab check, which was fixed beforehand for equal paths. In 15 nonmagnetic compounds at room temperature, two of them silicides and none an aluminide, the main method's differed from the measured ones by a median 59%, with one sign wrong, and 5 of 14 elements' signs were wrong too. For equal times the compounds' differed by 57%, with no sign wrong. With the phonons' own scattering they differed by 39%, with no sign wrong, in the 14 that gave a value. Most of the measurements are of films or were read off figures, and three doubtful ones were left out. Other studies of three of our worst misses, which we looked for only afterwards, differ from those used by up to tenfold and lie nearer to ours, so these figures may overstate our errors up to twofold."], "members": [{"member": "LiIrAl2 (Fm-3m)", "note": "In HSE06 the program warned of a possible lower state, with a gap or unpaired spins, though true metals can get that warning too. None was searched for.", "r²SCAN": 0.963, "PBEsol": 0.881, "RPBE": 0.982}, {"member": "LiIrGa2 (Fm-3m)", "note": "In HSE06 the program warned of a possible lower state, with a gap or unpaired spins, though true metals can get that warning too. None was searched for.", "r²SCAN": 1.26, "PBEsol": 1.09, "RPBE": 1.17}, {"member": "LiIrIn2 (Fm-3m)", "note": "In HSE06 the program warned of a possible lower state, with a gap or unpaired spins, though true metals can get that warning too. None was searched for.", "r²SCAN": 1.49, "PBEsol": 1.42, "RPBE": 1.54}], "agreement": {"margin": 0.05, "all methods": {"on_each_member's_sign": {"agree": 3, "disagree": 0}, "on_each_pair's_order": {"agree": 3, "disagree": 0}}, "PBEsol against r²SCAN": {"on_each_member's_sign": {"agree": 3, "disagree": 0}, "on_each_pair's_order": {"agree": 3, "disagree": 0}, "mean_difference": -0.107, "mean_absolute_difference_as_percent_of_the_mean_size": 8.7, "mean_absolute_difference_in_changes_between_members_as_percent_of_their_mean_size": 19.0}, "RPBE against r²SCAN": {"on_each_member's_sign": {"agree": 3, "disagree": 0}, "on_each_pair's_order": {"agree": 3, "disagree": 0}, "mean_difference": -0.007, "mean_absolute_difference_as_percent_of_the_mean_size": 4.3, "mean_absolute_difference_in_changes_between_members_as_percent_of_their_mean_size": 26.6}}}, {"quantity": "the transverse magnetoresistance at 295 K, in 10 T and for a path of 10 nm, in %", "methods_and_checks": ["Plane-wave PAW DFT, on perfect crystals at zero pressure, some of which may really be disordered, or stable only at another pressure or temperature. The main method is r²SCAN. Every method takes the main one's 0 K lattice. The transport is semiclassical, and the scattering isn't calculated: all states are assumed to have equal paths. It's a mean over three axes at right angles, and has no lab check."], "members": [{"member": "LiIrAl2 (Fm-3m)", "note": "In HSE06 the program warned of a possible lower state, with a gap or unpaired spins, though true metals can get that warning too. None was searched for.", "r²SCAN": 0.41, "PBEsol": 0.42, "LAK": 0.42, "HSE06": 0.4, "r²SCAN with spin–orbit coupling": 0.26}, {"member": "LiIrGa2 (Fm-3m)", "note": "In HSE06 the program warned of a possible lower state, with a gap or unpaired spins, though true metals can get that warning too. None was searched for.", "r²SCAN": 0.38, "PBEsol": 0.38, "LAK": 0.36, "HSE06": 0.35, "r²SCAN with spin–orbit coupling": 0.24}, {"member": "LiIrIn2 (Fm-3m)", "note": "In HSE06 the program warned of a possible lower state, with a gap or unpaired spins, though true metals can get that warning too. None was searched for.", "r²SCAN": 0.37, "PBEsol": 0.39, "LAK": 0.36, "HSE06": 0.36, "r²SCAN with spin–orbit coupling": 0.23}], "agreement": {"margin": 0.01, "all methods": {"on_each_member's_sign": {"agree": 3, "disagree": 0}, "on_each_pair's_order": {"agree": 2, "disagree": 0, "too_close_to_tell": 1}}, "PBEsol against r²SCAN": {"on_each_member's_sign": {"agree": 3, "disagree": 0}, "on_each_pair's_order": {"agree": 2, "disagree": 0, "too_close_to_tell": 1}, "mean_difference": 0.01, "mean_absolute_difference_as_percent_of_the_mean_size": 2.6, "mean_absolute_difference_in_changes_between_members_as_percent_of_their_mean_size": 50.0}, "LAK against r²SCAN": {"on_each_member's_sign": {"agree": 3, "disagree": 0}, "on_each_pair's_order": {"agree": 2, "disagree": 0, "too_close_to_tell": 1}, "mean_difference": -0.00667, "mean_absolute_difference_as_percent_of_the_mean_size": 3.4, "mean_absolute_difference_in_changes_between_members_as_percent_of_their_mean_size": 75.0}, "HSE06 against r²SCAN": {"on_each_member's_sign": {"agree": 3, "disagree": 0}, "on_each_pair's_order": {"agree": 2, "disagree": 0, "too_close_to_tell": 1}, "mean_difference": -0.0167, "mean_absolute_difference_as_percent_of_the_mean_size": 4.3, "mean_absolute_difference_in_changes_between_members_as_percent_of_their_mean_size": 50.0}, "r²SCAN with spin–orbit coupling against r²SCAN": {"on_each_member's_sign": {"agree": 3, "disagree": 0}, "on_each_pair's_order": {"agree": 2, "disagree": 0, "too_close_to_tell": 1}, "mean_difference": -0.143, "mean_absolute_difference_as_percent_of_the_mean_size": 37.1, "mean_absolute_difference_in_changes_between_members_as_percent_of_their_mean_size": 25.0}}}]}